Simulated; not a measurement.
{"material": "amorphous B₆₂La₂₄Si₇Ti₇ oxide", "family": "silicate glasses and oxynitrides", "design": {"base": "B", "second": "Ti", "second_percent": 7, "third": "Si", "third_percent": 7, "fourth": "La", "fourth_percent": 24, "nitrogen": 0}, "nominal_atomic_percent": {"B": 24.12, "La": 9.34, "O": 61.09, "Si": 2.72, "Ti": 2.72}, "method": "One cell of this glass, which learned potentials quenched from the melt and DFT then relaxed. One cell's values scatter about the glass's. Springs kept the hot anions from pairing. So fast a quench leaves more disorder than a real glass has, and the composition may really crystallise or unmix. VASP then calculated the cells in r²SCAN+rVV10 at one k-point, without spin. A learned potential proposes how the ions follow a strain or a field, and directions in which it slides are pinned. That can leave one cell's modulus a fifth too high. The moduli are Voigt's averages, an upper bound. Neighbours are counted within 1.32 times the cation's usual distance to its three nearest anions, and their means are over the cations. The mean bond length averages each kind of bond's median. The formation energy is from the elements' crystals and molecules, with no correction. The electrons' responses are plain r²SCAN's. The spectrum is of independent electrons on a finer mesh, with the empty bands raised by HSE06's shift. Tauc's line is fitted where α is 30,000 to 200,000 per cm, and no gap is given where it ends well below the cells' lowest transitions. The index is at 633 nm, from ε∞ in a finite field, with that spectrum's dispersion.", "check_against_measurements": {"summary": "Against measurements on dense films and bulk glasses of oxides and oxynitrides, this method's mean error, and its root-mean-square error in a change, were: density 1% low and 5% (45 cases); Young's modulus 18% low and 21% (29 cases); index 1% high and 3% (34 cases); dielectric constant κ 3% low and 37% (76 cases); Tauc gap 13% low and 23% (31 cases, and 1 with no value). Over amorphous materials of all sorts, they were 1% high and 2% for 50 bond lengths, and 1% high and 13% for 53 coordination numbers. No formation energy or thermal conductivity was compared.", "properties": {"density": {"bar": "met", "least_change_taken_as_resolved": "12%"}, "Young's modulus": {"bar": "missed, with an error in a change of 21% (23% among films), against a bar of 11% and 64% for predicting no change", "least_change_taken_as_resolved": "26%"}, "refractive index": {"bar": "missed, with an error in a change of 4.1% among films, against a bar of 3.5% and 19% for predicting no change", "least_change_taken_as_resolved": "7%"}, "dielectric constant κ": {"bar": "missed, with an error in a change of 37% (45% among films), against a bar of 15% and 90% for predicting no change", "least_change_taken_as_resolved": "57%"}, "Tauc gap": {"bar": "missed, with an error in a change of 23%, against a bar of 9% and 39% for predicting no change", "least_change_taken_as_resolved": "26%"}, "mean bond length": {"bar": "missed, with an error in a change of 2.7% among films, against a bar of 2% and 22% for predicting no change", "least_change_taken_as_resolved": "4%"}, "mean coordination number": {"bar": "missed, with an error in a change of 13% (15% among films), against a bar of 10% and 69% for predicting no change", "least_change_taken_as_resolved": "17%"}}}, "atoms_in_the_cell": {"B": 25, "La": 9, "O": 63, "Si": 3, "Ti": 3}, "density_g_per_cm3": 3.619, "youngs_modulus_gpa": 58.897, "mean_coordination": 4.525, "mean_bond_length_angstrom": 1.934, "formation_energy_ev_per_atom": -2.944, "bulk_modulus_gpa": 48.812, "shear_modulus_gpa": 22.672, "failures": [], "structure_from_the_learned_potential": {"cubic_cell_side_angstrom": 10.826, "positions_angstrom": {"B": [[10.462, 2.588, 3.474], [10.064, 3.968, 4.802], [10.104, 6.233, 5.824], [10.608, 6.634, 9.844], [0.91, 10.048, 5.974], [6.967, 1.152, 0.607], [8.966, 7.25, 0.388], [6.143, 4.366, 1.909], [7.06, 7.991, 1.833], [0.189, 2.908, 8.554], [5.025, 5.521, 7.906], [8.697, 9.281, 3.059], [5.427, 10.155, 6.685], [5.46, 3.011, 10.742], [2.775, 7.593, 2.869], [8.311, 10.23, 5.244], [10.179, 4.283, 10.341], [0.466, 0.105, 8.393], [10.509, 8.435, 4.699], [3.085, 3.741, 0.142], [6.109, 0.428, 4.773], [2.555, 0.591, 9.608], [6.573, 3.682, 7.086], [6.548, 7.209, 7.191], [1.297, 9.93, 3.62]], "La": [[4.414, 10.161, 1.858], [2.256, 2.153, 6.592], [0.817, 9.221, 0.494], [0.912, 4.874, 1.837], [9.138, 8.43, 7.903], [7.051, 5.67, 4.485], [4.868, 6.611, 0.29], [1.867, 5.995, 7.804], [8.359, 1.165, 8.689]], "O": [[10.629, 2.733, 5.002], [10.076, 7.409, 1.123], [10.07, 7.079, 4.728], [4.139, 2.999, 10.485], [9.911, 4.08, 3.438], [7.352, 10.766, 4.422], [0.077, 1.581, 8.236], [3.428, 8.459, 3.722], [0.601, 7.616, 9.441], [4.041, 2.611, 5.289], [1.503, 10.566, 4.83], [2.733, 7.847, 1.526], [9.122, 10.054, 2.029], [6.015, 3.409, 2.871], [7.641, 7.536, 0.653], [0.106, 8.953, 5.953], [8.464, 10.329, 6.539], [1.141, 10.736, 7.084], [8.36, 1.335, 0.573], [3.011, 1.366, 8.641], [2.218, 6.414, 3.409], [0.273, 5.354, 9.99], [6.347, 5.656, 2.211], [2.32, 4.898, 5.688], [7.89, 8.209, 2.936], [6.602, 7.801, 8.442], [4.099, 5.915, 8.796], [1.432, 10.606, 9.395], [2.787, 7.749, 6.462], [6.387, 0.264, 1.357], [10.501, 6.581, 7.05], [7.369, 2.763, 7.627], [5.195, 10.053, 8.011], [9.195, 9.441, 4.388], [9.789, 4.231, 0.755], [0.053, 0.732, 0.884], [3.261, 4.117, 3.238], [5.642, 4.322, 7.964], [2.879, 0.414, 0.15], [0.521, 8.784, 3.586], [5.344, 9.054, 5.853], [9.194, 6.808, 9.889], [0.87, 2.552, 2.771], [3.428, 1.659, 2.338], [9.628, 4.924, 5.664], [1.141, 3.695, 8.031], [5.98, 4.145, 0.532], [3.062, 5.051, 0.46], [7.412, 9.966, 9.42], [7.582, 7.233, 6.345], [4.994, 8.841, 10.325], [9.516, 1.63, 3.047], [1.894, 3.045, 0.386], [4.501, 6.104, 4.565], [10.119, 10.246, 8.743], [5.247, 0.749, 3.804], [9.965, 3.339, 9.366], [6.633, 4.048, 5.788], [6.288, 1.949, 10.48], [5.768, 0.513, 6.119], [1.784, 10.422, 2.464], [5.756, 8.17, 1.969], [5.419, 6.453, 6.882]], "Si": [[6.011, 9.232, 9.159], [3.101, 5.278, 4.336], [9.466, 0.813, 1.666]], "Ti": [[1.832, 1.51, 1.51], [4.451, 2.57, 3.608], [4.105, 7.788, 5.402]]}}, "structure_relaxed_by_dft": {"cubic_cell_side_angstrom": 10.814, "positions_angstrom": {"B": [[10.408, 2.577, 3.473], [10.05, 3.925, 4.846], [10.107, 6.202, 5.87], [10.587, 6.601, 9.848], [0.921, 10.002, 5.986], [6.93, 1.207, 0.548], [8.929, 7.219, 0.395], [6.141, 4.383, 1.875], [7.028, 7.966, 1.837], [0.222, 2.883, 8.572], [5.056, 5.537, 7.87], [8.678, 9.254, 3.062], [5.429, 10.156, 6.671], [5.457, 3.074, 10.67], [2.734, 7.582, 2.885], [8.33, 10.235, 5.238], [10.136, 4.245, 10.344], [0.498, 0.068, 8.413], [10.496, 8.393, 4.701], [3.056, 3.758, 0.121], [6.127, 0.446, 4.766], [2.584, 0.575, 9.623], [6.631, 3.72, 7.017], [6.553, 7.239, 7.137], [1.295, 9.893, 3.623]], "La": [[4.387, 10.16, 1.876], [2.272, 2.12, 6.606], [0.783, 9.202, 0.511], [0.885, 4.893, 1.831], [9.125, 8.431, 7.902], [7.214, 5.668, 4.412], [4.826, 6.619, 0.299], [1.875, 5.985, 7.831], [8.375, 1.194, 8.646]], "O": [[10.591, 2.672, 5.006], [10.04, 7.365, 1.146], [10.043, 7.031, 4.752], [4.127, 3.034, 10.452], [9.859, 4.084, 3.485], [7.375, 10.774, 4.413], [0.128, 1.553, 8.247], [3.397, 8.44, 3.735], [0.616, 7.577, 9.473], [4.04, 2.623, 5.29], [1.503, 10.529, 4.837], [2.675, 7.835, 1.536], [9.082, 10.036, 2.027], [5.986, 3.396, 2.795], [7.604, 7.517, 0.651], [0.103, 8.915, 5.957], [8.495, 10.347, 6.535], [1.166, 10.68, 7.1], [8.334, 1.32, 0.541], [3.042, 1.338, 8.643], [2.184, 6.391, 3.42], [0.244, 5.316, 9.999], [6.372, 5.668, 2.216], [2.289, 4.873, 5.699], [7.87, 8.177, 2.94], [6.627, 7.829, 8.393], [4.127, 5.903, 8.772], [1.47, 10.557, 9.41], [2.796, 7.71, 6.46], [6.281, 0.362, 1.292], [10.488, 6.578, 7.092], [7.452, 2.806, 7.531], [5.183, 10.042, 7.996], [9.188, 9.403, 4.389], [9.729, 4.201, 0.769], [0.035, 0.738, 0.891], [3.237, 4.102, 3.232], [5.713, 4.355, 7.918], [2.884, 0.441, 0.184], [0.522, 8.736, 3.585], [5.348, 9.062, 5.83], [9.175, 6.796, 9.88], [0.823, 2.57, 2.759], [3.377, 1.649, 2.395], [9.668, 4.876, 5.738], [1.182, 3.671, 8.063], [5.96, 4.212, 0.49], [3.006, 5.076, 0.42], [7.404, 9.989, 9.412], [7.592, 7.249, 6.291], [4.992, 8.819, 10.301], [9.454, 1.634, 3.031], [1.883, 3.046, 0.4], [4.478, 6.082, 4.561], [10.131, 10.215, 8.778], [5.255, 0.76, 3.8], [9.959, 3.295, 9.364], [6.653, 4.096, 5.714], [6.322, 2.043, 10.388], [5.788, 0.529, 6.115], [1.755, 10.408, 2.466], [5.727, 8.175, 1.979], [5.413, 6.492, 6.853]], "Si": [[6.013, 9.233, 9.142], [3.077, 5.257, 4.345], [9.42, 0.807, 1.652]], "Ti": [[1.804, 1.519, 1.528], [4.449, 2.573, 3.603], [4.124, 7.757, 5.404]]}}, "run_times": ["melt and quench on the learned potential PET-MAD-S 1.6, 6 runs (100 to 103 atoms): 4,865 to 5,686 s each on 4 vCPUs (Intel Xeon).", "r²SCAN+rVV10 relaxation in VASP, 6 runs (100 to 103 atoms): 329 to 1,357 s each on 16 vCPUs (AMD EPYC, Intel Xeon).", "r²SCAN response to a field in VASP, 4 runs (100 to 103 atoms): 1,476 to 2,745 s each on 16 vCPUs (AMD EPYC).", "r²SCAN response to a field in VASP (again, by damped steps, as the Born charges had missed their sum rule) (103 atoms): 1,845 s on 16 vCPUs (AMD EPYC).", "r²SCAN+rVV10 force constants in VASP, 4 runs (100 to 103 atoms): 649 to 1,049 s each on 16 vCPUs (AMD EPYC).", "r²SCAN+rVV10 elastic constants in VASP, 6 runs (100 to 103 atoms): 1,065 to 3,236 s each on 16 vCPUs (AMD EPYC).", "HSE06 levels in VASP, 4 runs (100 to 103 atoms): 230 to 300 s each on 16 vCPUs (AMD EPYC).", "r²SCAN optical spectrum in VASP, 4 runs (100 to 103 atoms): 559 to 912 s each on 16 vCPUs (AMD EPYC, Intel Xeon)."]}